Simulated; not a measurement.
{"formula": "SrCuScSe3", "space_group": "P2_1/m", "property": "point defect", "of": {"defect": "Mg on Sc's site"}, "method": {"name": "HSE06 supercell at one k-point, with the atoms held where r²SCAN left them after a search in PBEsol, and corrected for its size", "program": "VASP 6.6.1, with our DFT code for the band gap and the permittivities, our DFT code for the step to the valence-band top, and pydefect 0.10.1 for the correction", "known_error": "Only two deep acceptors' levels were checked, which were 0.06 and 0.13 eV deeper than measured. Any check of this hybrid's levels against measurement, here or in the notes, used r²SCAN's step from the supercell's highest filled level to the valence-band top. None was repeated with the hybrid's own step, which is used here. That step is calculated in our DFT code, and is taken to be the same in VASP."}, "notes": ["Charges from +1 to −1 were calculated, in a supercell of 48 atoms whose images lie 10.4 Å apart. There, at one mean-value k-point, away from Γ, VASP relaxed eight defect structures with PBEsol, and then, with r²SCAN, the best at each charge that the defect held. A relaxation stops, often at its first step in the second functional, once it is predicted to gain under 4 meV more in the first or 8 meV in the second, and that gain is counted. One that runs out of steps may have up to 50 meV left. The size correction (after Kumagai and Oba) uses a static permittivity of 12.4 to 18.1 by axis.", "Only the nearest neighbours are listed, so longer bonds may be left out.", "The remaining notes are on the crystal's structure and ground state.", "r²SCAN puts Cu's and Ag's filled d levels too high, so such a compound's gap is typically 0.6 to 1.1 eV too narrow, and can close."], "caution": "Some of these results are doubtful; see the notes after them.", "structure": {"cell": {"a": 8.25, "b": 3.975, "c": 8.936, "beta": 105.5}, "sites": [["Sr", "2e", 0.1986, 0.25, 0.2465], ["Cu", "2e", 0.0796, 0.25, 0.5853], ["Sc", "2e", 0.676, 0.25, 0.1618], ["Se", "2e", 0.1067, 0.25, 0.8649], ["Se", "2e", 0.5533, 0.25, 0.8432], ["Se", "2e", 0.7656, 0.25, 0.4726]], "relaxed_in": "r²SCAN", "starting_structure": "a calculated one from the Open Quantum Materials Database"}, "values": {"host_band_gap_eV": 1.3, "stable_charges": [0, -1], "further_charges_may_be_stable": true, "transition_levels": [{"charges": "0/-1", "above_valence_band_eV": null, "below_conduction_band_eV": null}]}, "ground_state": {"method": "r²SCAN", "program": "our DFT code", "energy_above_hull_meV_per_atom": 6, "magnetic_order": "none"}, "notes_on_the_results": {"notes": ["VASP then ran HSE06 on two of the defect's structures and on the perfect cell, with the atoms held. Those are the states that were stable in r²SCAN or might become so, and the hybrid hasn't tested any other charge. The valence-band top is the perfect cell's highest level, moved by HSE06's own step from its k-point to the true top, and the gap of 1.3 eV is HSE06's by our DFT code. The step from the perfect cell's highest filled level to the valence-band top is 0.36 eV, by two HSE06 runs in our DFT code on r²SCAN's structures: the perfect supercell at its one k-point, and the crystal's own cell on a k-mesh. Having only one k-point shifts that level, usually downwards through the exact exchange, and counting the step from it cancels that error.", "As the Fermi level rises through the gap, the defect's charge goes from 0 to −1. (0/−1) isn't settled: at a charge of 0, the search for a trapped hole found only one that has at most a quarter of its orbital on any one atom, and whose depth this method can't give. It isn't known whether the defect can turn positive.", "Counting from the valence-band top, the study from r²SCAN's energies, in the same gap, has (0/−1) not settled.", "At a charge of −1, it has 6 Se at 2.69 to 2.77 Å, where Sc had 6 Se at 2.68 to 2.75 Å.", "These further numbers aren't settled. By HSE06's own states, at 0 and −1, (0/−1) lies 0.03 eV inside the valence band.", "The remaining notes are on the crystal's structure and ground state.", "The crystal lies 6 meV per atom above another structure of this formula, one from OQMD in space group Cmcm."]}, "run_times": {"this_property": ["Our DFT code, r²SCAN single point (12 atoms, 36 k-points): 12 s on 4 vCPUs (AMD EPYC).", "Our DFT code, HSE06 single point with band energies (12 atoms, 48 k-points, bands at 1 k-point): 1.7 min on 16 vCPUs (AMD EPYC).", "Our DFT code, r²SCAN single point with band energies (12 atoms, 72 k-points, bands at 4 k-points): 20 s on 4 vCPUs (AMD EPYC).", "Our DFT code, r²SCAN DFPT Γ-point phonons, permittivity and Born charges with their ground state (12 atoms, 144 k-points, further k-points of its own for the field's response): 2.5 min on 16 vCPUs (AMD EPYC).", "pydefect, finite-size charge corrections, 13 runs: 2 to 3 s each on 4 vCPUs (AMD EPYC), summing to 36 s.", "Our DFT code, HSE06 single point of the perfect supercell for the step to the valence-band top (48 atoms, 1 k-point): 50 s on 16 vCPUs (Intel Xeon).", "Our DFT code, HSE06 single point with band edges for the step to the valence-band top (12 atoms, 84 k-points): 54 s on 16 vCPUs (Intel Xeon).", "Its runs, timed or not, include those on the perfect crystal, and the semilocal search for the defect's structures."]}}